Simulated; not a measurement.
{"what": "Modifying a surface, as before an etch: added HF, on bare amorphous HfO₂", "coverage": "1 HF molecule in the cell, which is 0.8 per nm²", "series": "The coverage changes, through 1, 3, 6, 9, 12 and 18 in the cell.", "method": "Plane-wave PAW DFT in our DFT code, with a smooth cutoff centred on 570 eV, a Γ-centred 2×2 mesh, a dipole correction, and Gaussian smearing of 0.02 eV, extrapolated to zero. Slabs and gases were relaxed in r²SCAN+rVV10. RPBE, rev-vdW-DF2 and HSE06 are single points on the r²SCAN+rVV10 structures and lattice, and of those only rev-vdW-DF2 has dispersion. The cell keeps the untreated lattice, so a modified layer can be strained. Energies have no zero-point, thermal or spin–orbit terms, and none is a barrier. Each slab's energy had a search for lower electronic states, spin-polarised ones included (a lighter one in HSE06). Each gas is the lowest of a few shapes, in each functional's own lowest spin, which needn't be the measured ground state.", "starting_surface": "Hf₂₈H₆O₅₉, over 119.5 Å². The slab was cut from a glass that the learned potential PET-MAD-S 1.6 quenched from the melt, and that r²SCAN+rVV10 relaxed to zero stress. Its lower part is held, and carries three split water molecules. That potential placed the water, and annealed the slab, and r²SCAN+rVV10 then chose among several forms. This is one patch of 1.2 nm² of one glass, whose sites differ from each other and from other patches'.", "search": "Basin hopping with short anneals, on the learned potentials PET-MAD-XS and PET-MAD-S (1.6), which have no spin, tried 5,051 structures, with the added atoms on the surface, in its bonds and beneath it. The lowest structures with other added elements were also tried here, first on a learned potential. The surface's own atoms could move, but none was added or lost. A structure didn't count if a molecule had come off (but for a hydride that hydrogen bonds hold), if two like added atoms had bonded, if one lay among the held atoms, or if it stood over 6 Å above the starting top. DFT calculated 13 of them and relaxed 6, with PET-MAD-S choosing the optimiser's steps. The lowest in this cell needn't be the real surface's form, nor one that it can reach.", "known_errors": "This surface's values haven't been checked against measurements. On elemental metals, r²SCAN+rVV10 overbound 14 measured adatoms by a mean 12% of their bonds (0.41 eV), and RPBE erred by 5%. Against nine measured enthalpies of reactions among main-group gases, the bare electronic energies were off by a mean 2% (0.16 eV) in r²SCAN+rVV10, 8% in RPBE, 5% in rev-vdW-DF2 and 2% in HSE06. Against four of tungsten's fluorides, which also lack spin–orbit coupling, r²SCAN+rVV10 overbound by a mean 7% (0.9 eV). Removal energies haven't been checked against measurements, and aren't etch rates. They can jump by several eV between coverages, with how well the hole heals. Of about 1,600 whose remaining atoms another calculation also reached, a fifth were over 10% lower with the rest in its lowest known form. RPBE's removal energies can be far below the others'. In one test each on Si, TiN and HfO₂, relaxing the slabs in RPBE at its own volume raised them by 1, 5 and 19% (up to 0.65 eV), which closed under a fifth of that difference. A second search, twice as hard and from another seed, ended over 0.05 eV a cell above or below the first in 3 of 78 plain overlayers, and in 33 of 76 rebuilt layers. Those 33 differed by a median 3% of the mean reaction energy (0.04 eV), and four by over 10%. On the same structures and one k-point, VASP differed from our DFT code by a mean 0.7% in both 173 reaction energies (0.01 eV) and 100 removal energies (0.03 eV).", "lowest_structure_in_r²SCAN+rVV10": "The added atoms lie on the surface, and break none of its back bonds. Still whole: 0 of the 1 HF.", "reaction_energies_eV (negative is downhill)": [{"reaction": "HF(g) → HF(surface, split or whole)", "mean_from_the_starting_surface": {"r²SCAN+rVV10": -2.87, "RPBE": -2.1, "rev-vdW-DF2": -2.58, "HSE06": -2.62}, "methods_on_its_sign": "they agree"}], "the_modified_layer": {"about": "All in r²SCAN+rVV10, as means over each group. For the surface's own atoms, two numbers are the values before and after the modification. Bonds are judged by distance. A back bond joins two of the starting surface's atoms, other than H and terminal groups, and counts as broken once it's 25% longer or another atom has gone into it. ICOHP (more negative for a stronger covalent bond, and not a bond energy) and the bond order ICOBI come from our DFT code's own, still provisional projection, and compare only between bonds of the same elements. Bader's charges are left out where their basins are in doubt. Löwdin's depend on the projection, and show only trends.", "added_atoms": [{"atoms": "1 F, bonded to 1 Hf", "height_over_those_Å": 1.78, "Bader_charge_e": -0.72, "Löwdin_charge_e": -0.44, "F–Hf": {"length_Å": 1.908, "ICOHP_eV": -7.09, "ICOBI": 0.84}}, {"atoms": "1 H, bonded to 1 O", "height_over_those_Å": 0.81, "Bader_charge_e": 0.6, "Löwdin_charge_e": 0.43, "H–O": {"length_Å": 0.961, "ICOHP_eV": -9.29, "ICOBI": 0.79}}], "lowest_and_highest_added_atom_over_the_starting_top_Å": [0.12, 0.36], "mean_distance_to_the_nearest_like_added_atom_Å": {"F": 10.82, "H": 10.82}, "the_surface's_atoms": [{"atoms": "1 Hf, bonded to 1 F of the added atoms", "rise_Å": 0.2, "Bader_charge_e": [2.67, 2.75], "change_of_Löwdin_charge_e": 0.05, "back_bonds_an_atom": {"before": 5.0, "kept": 5.0}, "kept_back_bonds": {"to": "O", "length_Å": [2.064, 2.147], "ICOHP_eV": [-5.54, -4.49], "ICOBI": [0.715, 0.548]}}, {"atoms": "1 O, bonded to 1 H of the added atoms", "rise_Å": 0.02, "Bader_charge_e": [-1.26, -1.3], "change_of_Löwdin_charge_e": -0.04, "back_bonds_an_atom": {"before": 2.0, "kept": 2.0}, "kept_back_bonds": {"to": "Hf", "length_Å": [1.986, 2.177], "ICOHP_eV": [-6.79, -4.22], "ICOBI": [0.933, 0.507]}}], "broken_back_bonds_in_the_cell": 0}, "levels_eV": {"about": "The edges are the highest filled and lowest empty levels on the mesh, from the vacuum over the top face. The whole slab's are often states of its untreated back, so the upper half's take only levels with a third or more of their weight above about the starting slab's middle, and can jump by 1 eV or more as a level crosses that share. They are a thin slab's, which may be surface states, and aren't the bulk's ionisation energy or electron affinity.", "edges": {"r²SCAN+rVV10": {"before": {"whole_slab": [-7.07, -2.8], "upper_half": [-7.07, -2.8]}, "after": {"whole_slab": [-7.0, -2.62], "upper_half": [-7.0, -2.62]}}, "HSE06": {"before": {"whole_slab": [-7.76, -2.43], "upper_half": [-7.76, -2.43]}, "after": {"whole_slab": [-7.71, -2.24], "upper_half": [-7.71, -2.24]}}}, "rise_of_the_vacuum_level_over_the_held_atoms'_potential": {"r²SCAN+rVV10": -0.05, "RPBE": -0.05, "rev-vdW-DF2": -0.07, "HSE06": -0.04}}, "other_structures": {"others_that_r²SCAN+rVV10_relaxed_to_within_0.01_to_0.2_eV_a_cell": 2, "some_with_other_sites_or_bonds (which needn't be the next lowest)": [{"r²SCAN+rVV10_energy_above_this_one_eV_a_cell": 0.12, "added_atoms": "1 F bonded to 1 Hf; 1 H bonded to 1 O. Broken bonds of the surface's own: 1. New ones: 1."}]}, "structure": {"about": "Relaxed in r²SCAN+rVV10, in Cartesian Å, and without its 58 deepest atoms.", "cell": [[11.045, 0.0, 0.0], [-0.301, 10.819, 0.0], [0.0, 0.0, 31.0]], "added": ["H 2.66 10.43 13.50", "F 2.75 7.06 13.26"], "others": ["O 4.49 2.93 13.11", "O 3.13 10.64 12.69", "O 6.65 0.24 12.66", "O 6.25 5.77 12.34", "Hf 5.00 1.24 12.19", "O 0.96 4.95 11.83", "O 1.03 8.65 11.82", "Hf 5.08 4.25 11.75", "O 9.58 6.79 11.67", "Hf 2.10 6.79 11.48", "O 9.70 10.45 11.43", "Hf 7.67 10.77 11.27", "O 6.32 2.54 11.20", "Hf 7.58 6.54 11.20", "O 3.42 5.24 11.18", "O 1.55 1.25 11.11", "Hf 1.94 3.29 11.01", "O 7.93 8.67 10.94", "Hf 10.28 8.55 10.80", "Hf 2.28 10.08 10.76", "O 8.40 4.72 10.69", "Hf 10.40 5.16 10.61", "O 3.83 2.83 10.57", "O 4.46 0.20 10.54", "O 8.75 1.66 10.40", "O 3.08 8.13 10.26", "O -0.06 3.13 10.19", "Hf 10.75 1.05 10.03", "O 0.47 6.85 9.95", "O 0.47 9.93 9.72", "O 5.77 4.43 9.63", "Hf 7.48 3.13 9.62", "O 6.68 10.45 9.58", "O 6.77 6.89 9.41", "O 2.04 4.08 9.14"]}, "run_times": ["r²SCAN+rVV10 relaxation of the starting surface in our DFT code, with other functionals' single points (93 atoms): 1,091 s on 16 vCPUs (AMD EPYC).", "r²SCAN+rVV10 relaxations of a gas in our DFT code, with other functionals' single points (2 atoms): 1,851 s on 8 vCPUs (AMD EPYC).", "relaxations with the treatment undone, on the learned potential PET-MAD-S (1.6): 48 s on 16 vCPUs (AMD EPYC 9755).", "HSE06 single points in our DFT code, from r²SCAN+rVV10's states (93 atoms): 49 s on one H200.", "basin hopping on the learned potentials PET-MAD-XS and PET-MAD-S (1.6), 2 runs (95 atoms): 852 to 1,015 s each on 16 vCPUs (AMD EPYC).", "r²SCAN+rVV10 relaxations of a coverage's candidates in our DFT code, with other functionals' single points (95 atoms): 4,099 s on 16 vCPUs (Intel Xeon).", "relaxations with a learned potential, and not DFT (95 atoms): 1 s on one shared H100.", "a look for atoms to remove, on the learned potential PET-MAD-S (1.6): 2 s on 16 vCPUs (AMD EPYC).", "HSE06 single points in our DFT code, from r²SCAN+rVV10's states (95 atoms): 1,190 s on 32 vCPUs (AMD EPYC)."]}